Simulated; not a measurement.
{"formula": "Mg2Au9Zn", "space_group": "P4/mmm", "property": "relaxed structure and formation energy", "method": {"name": "r²SCAN", "program": "dft", "known_error": "On alloys and other crystals with few anions or none in our tests, it missed measured formation enthalpies by 0.05 eV per atom and volumes by 1.5% on average. Its competing phases and elements may have used any of our builds. Put on one zero, their energies agreed within 0.13 meV per atom in nine of ten, but about one magnetic run in fifty ended in another state."}, "notes": ["A learned potential took the relaxation's first steps, and DFT finished it. No distortion of lower symmetry was looked for, except any that an order of spins or orbitals brings, so the crystal may be unstable against one.", "The values with spin–orbit coupling rest on a further run, with no atom moved. All the others leave it out.", "The hull is built from a list of measured and predicted phases of these elements, in the same method. Most of those were relaxed by a learned potential and then loosely by DFT, which in a few left the potential's cell as it was.", "In our tests the cohesive energies of 22 transition metals missed by 0.4 eV per atom on average, and a compound carries its elements' errors in proportion.", "The states at the Fermi level are averaged over about 0.1 eV.", "A label such as Au1 counts that element's sites, in the structure's order.", "The formation energy is relative to hcp Mg, fcc Au and hcp Zn.", "Our list of phases has no other structure of this formula, so none was compared."], "values": {"formation_energy_eV_per_atom": -0.299, "energy_above_hull_meV_per_atom": 23, "cohesive_energy_eV_per_atom": 3.27, "band_gap_eV": 0.0, "states_at_fermi_level_per_eV_per_atom": 0.3, "unenhanced_sommerfeld_coefficient_mJ_per_K2_per_mol_of_atoms": 0.7, "density_g_per_cm3": 15.27, "volume_Å3_per_atom": 17.1, "magnetic_order": "none", "formation_energy_with_spin_orbit_eV_per_atom": -0.307, "band_gap_with_spin_orbit_eV": 0.0, "states_at_fermi_level_with_spin_orbit_per_eV_per_atom": 0.31, "dimensions_of_bonding": 3, "is_polar": false, "nearest_neighbours_Å": {"Au–Au": 2.87, "Au–Zn": 2.87, "Mg–Au": 2.89}, "neighbours": {"Mg": "12 Au (4 at 2.89, 4 at 2.90 and 4 at 2.91 Å) [cuboctahedron]", "Au1": "8 Au at 2.87 Å and 4 Zn at 2.89 Å [cuboctahedron]", "Au2": "8 Au (4 at 2.89 and 4 at 2.91 Å) and 4 Mg at 2.91 Å [cuboctahedron]", "Au3": "4 Mg at 2.89 Å and 8 Au (4 at 2.90 and 4 at 2.91 Å) [cuboctahedron]", "Au4": "8 Au (2 at 2.87, 4 at 2.89 and 2 at 2.90 Å), 2 Zn at 2.87 Å and 2 Mg at 2.90 Å [cuboctahedron]", "Zn": "12 Au (8 at 2.87 and 4 at 2.89 Å) [cuboctahedron]"}, "lowest_mixture_of_other_formulas": [{"formula": "Mg3Au10", "space_group": "P6_3/m", "share_of_atoms": 0.722, "formation_energy_eV_per_atom": -0.382, "structure_is_by_analogy": true}, {"formula": "Au3Zn", "space_group": "Cmce", "share_of_atoms": 0.167, "formation_energy_eV_per_atom": -0.149, "structure_is_from": "the Materials Project"}, {"formula": "Au5Zn3", "space_group": "Ibam", "share_of_atoms": 0.111, "formation_energy_eV_per_atom": -0.192, "structure_is_from": "the Materials Project"}], "energy_above_that_mixture_meV_per_atom": 23}, "structure": {"cell": {"a": 4.092, "c": 12.254}, "sites": [["Mg", "2g", 0, 0, 0.3317], ["Au", "1c", 0.5, 0.5, 0], ["Au", "2e", 0, 0.5, 0.5], ["Au", "2h", 0.5, 0.5, 0.3317], ["Au", "4i", 0, 0.5, 0.1641], ["Zn", "1a", 0, 0, 0]], "relaxed_in": "r²SCAN", "before_relaxation": {"source": "a calculated one from the Alexandria database", "space_group": "P4/mmm", "cell": {"a": 4.136, "c": 12.39}, "sites": [["Mg", "2g", 0, 0, 0.3313], ["Au", "1c", 0.5, 0.5, 0], ["Au", "2e", 0, 0.5, 0.5], ["Au", "2h", 0.5, 0.5, 0.332], ["Au", "4i", 0, 0.5, 0.1644], ["Zn", "1a", 0, 0, 0]]}}, "notes_on_the_results": {"notes": ["No lower state came from starting with parallel spins."]}, "run_times": {"relaxation_and_ground_state": ["The learned potential PET-MAD, first guess at the structure, which DFT may not use (12 atoms): 10 s on 4 vCPUs (AMD EPYC).", "r²SCAN single point, 5 runs (12 atoms): from 10 s (144 k-points, light settings) to 26 s (432 k-points) on 4 vCPUs, summing to 81 s.", "r²SCAN relaxation (12 atoms, 243 k-points, 6 steps): 17 s on 16 vCPUs (Intel Xeon).", "r²SCAN single point with band energies (12 atoms, 256 k-points, bands at 130 k-points): 32 s on 16 vCPUs (Intel Xeon).", "r²SCAN single point with density of states (12 atoms, 147 k-points, 1,176-point k-mesh for the density of states): 9 s on 16 vCPUs (AMD EPYC).", "r²SCAN+SOC single point with density of states (12 atoms, 147 k-points, 1,176-point k-mesh for the density of states): 81 s on 16 vCPUs (Intel Xeon).", "Together these used 43 vCPU-minutes."]}}